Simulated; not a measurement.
{"formula": "Mg2TiSnO6", "space_group": "R3", "property": "second-order optical susceptibility", "method": {"name": "r²SCAN perturbation theory to third order, for the electrons at low frequency with the ions held", "program": "The DFT code, with our own scripts for the figures over directions", "known_error": "In our tests on 17 crystals with gaps over 1.5 eV in r²SCAN, a main entry was typically 15% from the one measured with infrared light and at worst 3 times it, in NaNO₂, and small entries were far rougher."}, "notes": ["The response has local fields but no excitons, and keeps r²SCAN's own gap, which is about 3.9 eV on its k-mesh, though a mesh can miss the band edges.", "d is half of χ⁽²⁾, in Voigt's notation with x along a and z along c. Symmetry, and Kleinman's at low frequency, gives the entries that aren't listed, and all change sign in the inverted crystal.", "A powder's d is Kurtz and Perry's root mean square over orientations, which ignores phase matching. The largest d is a size, without its sign.", "Miller's ratio is the powder's d over the cube of the mean linear susceptibility.", "Where a cation has a lone pair, as Pb, Bi and Sn can, r²SCAN can greatly overstate the polar distortion, as it did in PbTiO₃ and Sn₂P₂S₆.", "The values leave out spin–orbit coupling.", "The remaining notes are on the crystal's structure and ground state.", "In a wide-gap oxide of Ti, V, Nb, Ta, Mo or W, the gap in r²SCAN is typically 0 to 15% below the measured edge of absorption, by our tests."], "structure": {"cell": {"a": 5.155, "c": 13.848}, "sites": [["Mg", "3a", 0, 0, 0], ["Mg", "3a", 0, 0, 0.4967], ["Ti", "3a", 0, 0, 0.209], ["Sn", "3a", 0, 0, 0.7086], ["O", "9b", 0.0378, 0.3447, 0.2716], ["O", "9b", 0.042, 0.6754, 0.7741]], "relaxed_in": "r²SCAN", "starting_structure": "a calculated one from the Alexandria database"}, "values": {"powder_d_pm_per_V": 4.31, "largest_d_with_pump_and_harmonic_polarised_alike_pm_per_V": 8.35, "light_polarised_for_that_d": "along c", "d_pm_per_V": {"d33": -8.35, "d22": 1.93, "d11": 1.8, "d31": -0.9}, "refractive_indices_for_light_polarised": {"across c": 2.078, "along c": 2.057}, "miller_ratio_pm_per_V": 0.121}, "ground_state": {"method": "r²SCAN", "program": "dft", "energy_above_hull_meV_per_atom": 30, "magnetic_order": "none"}, "run_times": {"this_property": ["r²SCAN DFPT Raman tensors and χ⁽²⁾ with their ground state (10 atoms, 3×3×3 k-mesh, 5×5×5 k-mesh for the density and further k-points of its own for the field's response): 33 s on 16 vCPUs (AMD EPYC)."]}}